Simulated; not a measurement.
{"formula": "AgNi2S3", "space_group": "P-3m1", "property": "relaxed structure and formation energy", "method": {"name": "r²SCAN", "program": "dft", "known_error": "On compounds other than oxides and halides in our tests, it missed measured formation enthalpies by 0.06 eV per atom and volumes by 1.6% on average. Its competing phases and elements may have used any of our builds. Put on one zero, their energies agreed within 0.13 meV per atom in nine of ten, but about one magnetic run in fifty ended in another state."}, "notes": ["A learned potential took the relaxation's first steps, and DFT finished it. No distortion of lower symmetry was looked for, except any that an order of spins or orbitals brings, so the crystal may be unstable against one.", "The hull is built from a list of measured and predicted phases of these elements, in the same method. Most of those were relaxed by a learned potential and then loosely by DFT, which in a few left the potential's cell as it was.", "In our tests the cohesive energies of 22 transition metals missed by 0.4 eV per atom on average, and a compound carries its elements' errors in proportion.", "A label such as Ni1 counts that element's sites, in the structure's order.", "The formation energy is relative to fcc Ag, ferromagnetic fcc Ni and orthorhombic S₈.", "Our list of phases has no other structure of this formula, so none was compared.", "r²SCAN puts Cu's and Ag's filled d levels too high, so such a compound's gap is typically 0.6 to 1.1 eV too narrow, and can close."], "caution": "Some of these results are doubtful; see the notes after them.", "structure": {"cell": {"a": 6.632, "c": 5.128}, "sites": [["Ag", "2d", "1/3", "2/3", 0.3742], ["Ni", "1a", 0, 0, 0], ["Ni", "3e", 0.5, 0, 0], ["S", "6i", 0.1735, 0.8265, 0.7827]], "relaxed_in": "r²SCAN", "before_relaxation": {"source": "a calculated one from the Alexandria database", "space_group": "P-3m1", "cell": {"a": 6.713, "c": 5.129}, "sites": [["Ag", "2d", "1/3", "2/3", 0.3793], ["Ni", "1a", 0, 0, 0], ["Ni", "3e", 0.5, 0, 0], ["S", "6i", 0.1739, 0.8261, 0.7862]]}}, "values": {"formation_energy_eV_per_atom": -0.367, "energy_above_hull_meV_per_atom": 31, "cohesive_energy_eV_per_atom": 3.87, "band_gap_eV": 0.0, "states_at_fermi_level_per_eV_per_atom": 0.05, "unenhanced_sommerfeld_coefficient_mJ_per_K2_per_mol_of_atoms": 0.11, "density_g_per_cm3": 5.47, "volume_Å3_per_atom": 16.28, "magnetic_order": "none", "dimensions_of_bonding": 3, "is_polar": false, "nearest_neighbours_Å": {"Ni–S": 2.18, "Ag–Ni": 2.71}, "neighbours": {"Ag": "3 Ni at 2.71 Å and 3 S at 2.79 Å", "Ni1": "6 S at 2.28 Å [NiS₆ octahedron, angles 82 to 98°]", "Ni2": "4 S at 2.18 Å and 2 Ag at 2.71 Å [NiS₄ square, angles 86 to 94°]", "S": "3 Ni (2 at 2.18 and 1 at 2.28 Å) and 1 Ag at 2.79 Å"}, "shortest_distances_of_other_pairs_Å": {"Ni–Ni": 3.32}, "lowest_mixture_of_other_formulas": [{"formula": "Ni3S4", "space_group": "Fd-3m", "share_of_atoms": 0.778, "formation_energy_eV_per_atom": -0.484, "structure_is_from": "the Materials Project"}, {"formula": "Ag2S", "space_group": "Cmcm", "share_of_atoms": 0.167, "formation_energy_eV_per_atom": -0.125, "structure_is_from": "the Materials Project"}, {"formula": "Ag", "share_of_atoms": 0.056}], "energy_above_that_mixture_meV_per_atom": 31}, "notes_on_the_results": {"notes": ["The states at the Fermi level are averaged over about 0.1 eV. Its bands overlap so little that this average may be what gives it most of them, so they and the Sommerfeld coefficient are only rough.", "Through its 3 S, Ag shares edges with 3 Ni, and corners with 3 Ni. Through its 6 S, Ni1 shares edges with 6 Ni, and corners with 6 Ag. Through its 4 S, Ni2 shares edges with 2 Ag and 2 Ni, and corners with 4 Ni (Ni–S–Ni 99°).", "No lower state came from starting with parallel or opposed spins.", "It has no gap, as the valence and conduction bands overlap, by at least 0.04 eV."]}, "run_times": {"relaxation_and_ground_state": ["The learned potential PET-OMat, first guess at the structure, which DFT may not use (12 atoms): 9 s on 4 vCPUs (AMD EPYC).", "r²SCAN single point, 8 runs (12 atoms): from 12 s (252 k-points, light settings) to 23 s (252 k-points, spin-polarised, light settings) on 4 vCPUs (AMD EPYC), summing to 2.5 min.", "r²SCAN single point, 7 runs (spin-polarised, light settings): from 14 s (12 atoms, 252 k-points) to 39 s (24 atoms, 144 k-points) on 16 vCPUs (AMD EPYC), summing to 2.5 min.", "r²SCAN relaxation (12 atoms, 243 k-points, 6 steps): 9 s on 16 vCPUs (AMD EPYC).", "r²SCAN single point with band energies, 2 runs (12 atoms, 252 k-points): 13 s (bands at 169 k-points) and 16 s (bands at 450 k-points) on 16 vCPUs (AMD EPYC).", "r²SCAN single point with band energies, 2 runs (12 atoms, 252 k-points): 15 s (bands at 19 k-points) and 16 s (bands at 32 k-points) on 4 vCPUs (AMD EPYC).", "Together these used 62 vCPU-minutes."]}}